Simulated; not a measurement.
{"fragment": "SiCl2N(CH3)2", "formula": "SiC2H6NCl2", "face": "C54-TiSi₂(111)", "about": "Part of a network of reactions for the thermal atomic layer deposition of TiSi2 on itself. The slab was cut from the crystal at rev-vdW-DF2's lattice (a = 4.805, b = 8.267, c = 8.541 Å), and is 6.9 Å thick, with its lowest 42% of atoms held and Si outermost. In rev-vdW-DF2 it had the lowest surface energy of 26 endings of 9 low-index faces that aren't polar, each in its smallest cell, at chemical potentials midway between those of the film's equilibria with its two neighbouring solids. In rev-vdW-DF2's tests of this slab with Cl, CO and an adatom, a finer k-mesh than the energies' moved an energy of adsorption by up to 0.01 eV (1.1%), a wider cell (where the site was the same) by 0.006 eV (0.5%), and more held layers by 0.04 eV (3.5%), where the percentages are of those energies' mean size. The film is taken to be this form of the crystal, though it may grow in another, or be amorphous.", "method": "Plane-wave PAW DFT. rev-vdW-DF2 made the structures and vibrations, from starts that learned potentials proposed, and r²SCAN+rVV10, optB88-vdW and RPBE are single points on those structures. optB88-vdW is close kin to rev-vdW-DF2, so their agreement shows little, and RPBE has no dispersion, so it binds large fragments too weakly. A star marks what is adsorbed. Each fragment is alone in its cell on a clean face, where a film that grows is crowded and rough. Energies are electronic, with no zero-point energy unless they say so. The slab is Ti24Si48, with its lowest 30 atoms held, in a cell of 1.36 nm² by 25 Å, with a dipole correction. Its k-mesh is 2×2 shifted for structures and 3×3 for energies, which are extrapolated from a Gaussian smearing of 0.2 eV. Each energy had a search for lower electronic states. rev-vdW-DF2's also tested for a magnet, and the other methods have spin only where it found one. Free molecules and solids were relaxed in rev-vdW-DF2 too, in cells and meshes of their own, and each method has one cutoff for them and the slab. Atoms count as bonded within 1.22 times the sum of their covalent radii plus 0.1 Å, and hollows of different stacking aren't told apart. Wavenumbers are with the slab held still, so by the reduced mass the stretch of a bond to one of its atoms is too low, by up to about half where that atom is much the lighter.", "search": "The learned potential PET-MAD relaxed 112 starts, which were made by docking it at random sites. It then tried 96 changes to the lowest. Another learned potential relaxed 144 more starts. DFT relaxed 5 of the proposed structures.", "known_errors": ["Against 9 binding energies of H, O and small molecules on Ru, Rh and Ir, derived from measurements, the mean absolute error was 0.33 eV (29% of the mean size) in rev-vdW-DF2, 0.49 (43%) in r²SCAN+rVV10, 0.33 (29%) in optB88-vdW and 0.29 (25%) in RPBE. In rev-vdW-DF2, all of them were too strong. RPBE's error is mostly that of NH₃ and two alkanes, which it binds too weakly or not at all. In rev-vdW-DF2, 7 differences between them of over 0.2 eV (0.61 on average) were 25% off, and 100% had the right sign. So rev-vdW-DF2 missed our pass mark (0.2 eV and 25%, with differences under 50% off and 85% right in sign). Trends between faces are barely tested. No measured case had a halogen, a precursor or a large ligand, or was on Mo or a compound.", "A random 75 early fragments were searched again, about three times as hard and from another seed. In rev-vdW-DF2 that found a state over 0.1 eV lower (3% of a mean formation energy) in 6 of them, by at most 0.8 eV. The larger ones among them had had about 50 to 65 starts on PET-MAD, where later ones have 112."], "first_starts_that_became_something_else_on_PET-MAD": {"SiClN(CH3)2* + Cl*": 8}, "formation_energy_eV": {"reaction": "2 CH4(g) + NH3(g) + SiH4(g) + 2 HCl(g) → SiCl2N(CH3)2* + 5.5 H2(g)", "rev-vdW-DF2": -1.59, "r²SCAN+rVV10": -1.39, "optB88-vdW": -1.68, "RPBE": 0.35, "range": "2.03 eV, 162% of their mean size (0.29 eV without RPBE)", "signs": "differ, but only by RPBE's"}, "in_rev-vdW-DF2": {"bonded": "N to 1 Si; Si to 1 Si and 1 Ti", "bonds_to_the_slab_Å": {"N5–Si(s)": [1.98], "Si10–Ti(s)": [2.55], "Si10–Si(s)": [2.77]}, "own_bonds_Å": {"C1–N5": 1.48, "N5–C6": 1.49, "N5–Si10": 1.92, "Si10–Cl11": 2.11, "Si10–Cl12": 2.12}, "bader_charge_e": -0.62, "bader_charges_e": {"C1": 0.28, "N5": -1.49, "C6": 0.29, "Si10": 1.63, "Cl11": -0.75, "Cl12": -0.75}, "work_function_eV": {"clean": 4.68, "with_it": 4.5}, "d_band_centre_of_the_bonded_atoms_when_clean_eV": 1.13, "largest_move_of_a_slab_atom_Å": 0.22, "wavenumbers_cm-1": "30 57 66 98 115 152 186 198 211 223 256 285 290 354 439 469 487 507 871 1009 1071 1099 1142 1205 1386 1412 1420 1425 1440 1445 2925 2931 3001 3003 3023 3042", "poses_and_their_eV_above_it_on_the_structures_mesh": [["N to 1 Si; Si to 1 Si and 1 Ti", 0.0], ["N to 1 Si; Si to 1 Si and 1 Ti", 0.02], ["N to 1 Si; Si to 2 Si and 1 Ti", 0.39], ["N to 1 Si; Si to 1 Si", 0.6], ["N to 1 Si; Si to 2 Si", 0.65]], "structure_Å": "C1 0.00 0.00 2.46; H2 -0.03 -0.37 3.50; H3 0.40 -0.79 1.81; H4 0.66 0.88 2.39; N5 -1.36 0.39 2.03; C6 -1.87 1.49 2.89; H7 -2.84 1.84 2.53; H8 -1.14 2.32 2.86; H9 -1.98 1.13 3.93; Si10 -2.53 -1.07 1.58; Cl11 -1.78 -2.65 2.77; Cl12 -4.26 -0.52 2.69; Si(s) -1.36 0.98 0.13; Ti(s) -2.67 -1.07 -0.97"}, "run_times": ["a search for a fragment's poses with the learned potential PET-MAD (84 atoms): 561 s on 16 vCPUs (AMD EPYC).", "relaxations with a learned potential, and not DFT (84 atoms): 35 s on one shared H100.", "rev-vdW-DF2 relaxation of a slab, 6 runs (72 to 84 atoms): 25 to 173 s each on 16 vCPUs (AMD EPYC).", "rev-vdW-DF2 single point on a slab, with a search for lower electronic states, 3 runs (72 to 84 atoms): 14 to 351 s each on 16 vCPUs (AMD EPYC).", "r²SCAN+rVV10 single point on a slab, with a search for lower electronic states, 2 runs (72 to 84 atoms): 85 to 177 s each on 16 vCPUs (AMD EPYC).", "optB88-vdW single point on a slab, with a search for lower electronic states, 2 runs (72 to 84 atoms): 27 to 63 s each on 16 vCPUs (AMD EPYC).", "RPBE single point on a slab, with a search for lower electronic states, 2 runs (72 to 84 atoms): 19 to 46 s each on 16 vCPUs (AMD EPYC).", "rev-vdW-DF2 force constants of an adsorbate by finite differences in the DFT code, 2 runs (84 atoms): 593 to 716 s each on 16 vCPUs (AMD EPYC)."]}